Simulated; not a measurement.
{"formula": "AgGaTeSe", "space_group": "Cc", "property": "point defect", "of": {"defect": "Ag vacancy"}, "method": {"name": "DD-RSH-CAM supercell at one k-point, with the atoms held where r²SCAN+rVV10 left them after a search in PBEsol, and corrected for its size", "program": "VASP 6.6.1, with our DFT code for the band gap and the permittivities, and pydefect 0.10.1 for the correction", "known_error": "This sort of defect wasn't checked systematically, but donors' levels deeper than 0.1 eV were 0.4 eV from measured ones on average, and anion vacancies' 0.2 eV."}, "notes": ["Charges from +1 to −1 were calculated, in a supercell of 48 atoms whose images lie 11.2 Å apart. There, at one mean-value k-point, away from Γ, VASP relaxed six defect structures with PBEsol, and then, with r²SCAN+rVV10, the best at each charge that the defect held. A relaxation stops, often at its first step in the second functional, once it is predicted to gain under 4 meV more in the first or 8 meV in the second, and that gain is counted. One that runs out of steps may have up to 50 meV left. The size correction (after Kumagai and Oba) uses a static permittivity of 11.2 to 11.7 by axis.", "The remaining notes are on the crystal's structure and ground state.", "r²SCAN+rVV10 puts Cu's and Ag's filled d levels too high, so such a compound's gap is typically 0.6 to 1.1 eV too narrow, and can close."], "caution": "Some of these results are doubtful; see the notes after them.", "structure": {"cell": {"a": 8.706, "b": 8.704, "c": 7.113, "beta": 126.12}, "sites": [["Ag", "4a", 0, 0.135, 0], ["Ga", "4a", 0.0229, 0.3848, 0.4991], ["Te", "4a", 0.152, 0.1351, 0.7505], ["Se", "4a", 0.1268, 0.3899, 0.2485]], "relaxed_in": "r²SCAN+rVV10", "starting_structure": "a calculated one from the Open Quantum Materials Database"}, "values": {"host_band_gap_eV": 1.64, "stable_charges": [0, -1], "transition_levels": [{"charges": "0/-1", "above_valence_band_eV": null, "below_conduction_band_eV": null}]}, "ground_state": {"method": "r²SCAN+rVV10", "program": "our DFT code", "energy_above_hull_meV_per_atom": 12, "magnetic_order": "none"}, "notes_on_the_results": {"notes": ["VASP then ran DD-RSH-CAM on two of the defect's structures and on the perfect cell, with the atoms held. Those are the states that were stable in r²SCAN or might become so, and the hybrid hasn't tested any other charge. The valence-band top is the perfect cell's highest level, moved by r²SCAN's step from its k-point to the true top, and the gap of 1.6 eV is DD-RSH-CAM's by our DFT code. These values leave out spin–orbit coupling, which narrows the ground state's gap by 0.09 eV. DD-RSH-CAM's share of exact exchange falls from 100% at short range to 11% at long range, which is the inverse of the crystal's electronic permittivity, and is half way between at 0.4 Å.", "A carrier is widely spread in the hybrid. In so small a cell its exchange with itself and the size correction then make its level too deep, so that isn't settled. In our tests such acceptors came out 0.15 to 0.35 eV deeper than measured.", "As the Fermi level rises through the gap, the defect's charge goes from 0 to −1. (0/−1) isn't settled, and came out 0.05 eV above the valence-band top and 1.59 eV below the conduction-band bottom. No positive state was found to be stable in the gap.", "Counting from the valence-band top, the study from r²SCAN+rVV10's energies, in HSE06's gap of 1.3 eV, has (0/−1) shallow, about 0.033 eV from the valence-band top by a hydrogen-like model.", "At a charge of −1, its 2 nearest Se (at first 2.64 Å away) move about 0.15 Å inwards, and its 2 nearest Te (at first 2.77 Å away) move about 0.25 Å inwards. At a charge of 0, with one unpaired electron and 39% of the atoms' spin on four Te, its 2 nearest Se (at first 2.64 Å away) move about 0.15 Å inwards, and its 2 nearest Te (at first 2.77 Å away) move about 0.25 Å inwards.", "At a charge of 0 a carrier has a wide orbital, which in so small a cell gains up to 0.19 eV too much by exchange with itself, so it may be bound that much less."]}, "run_times": {"this_property": ["Our DFT code, r²SCAN DFPT permittivity and Born charges with their ground state (8 atoms, 180 k-points, further k-points of its own for the field's response): 4.0 min on 16 vCPUs (AMD EPYC).", "Our DFT code, RPA@r²SCAN dielectric matrix at one q-point with its ground state (8 atoms, 4 k-points, 908 empty bands, 150 eV screening cutoff): 34 s on 16 vCPUs (AMD EPYC).", "Our DFT code, DD-RSH-CAM single point (8 atoms, 75 k-points): 1.8 min on 16 vCPUs (AMD EPYC).", "Our DFT code, DD-RSH-CAM's screened stand-in single point with band energies (8 atoms, 75 k-points, bands at 2 k-points): 2.7 min on 16 vCPUs (AMD EPYC).", "Our DFT code, r²SCAN single point, 2 runs (8 atoms): 15 s (48 k-points) and 31 s (180 k-points) on 4 vCPUs (AMD EPYC).", "Our DFT code, r²SCAN single point with band energies (8 atoms, 5×5×5 k-mesh, bands at 171 k-points): 18 s on 16 vCPUs (AMD EPYC).", "Our DFT code, r²SCAN single point with band energies, 2 runs (8 atoms): 15 s (80 k-points, bands at 4 k-points) and 20 s (5×5×5 k-mesh, bands at 5 k-points) on 4 vCPUs (AMD EPYC).", "Our DFT code, HSE06 single point with band energies (8 atoms, 75 k-points, bands at 1 k-point): 1.8 min on 16 vCPUs (AMD EPYC).", "Our DFT code, HSE06 single point (8 atoms, 75 k-points): 94 s on 16 vCPUs (AMD EPYC).", "Our DFT code, r²SCAN DFPT Γ-point phonons, permittivity and Born charges with their ground state (8 atoms, 5×5×5 k-mesh, 294-point k-mesh for the density and further k-points of its own for the field's response): 3.2 min on 16 vCPUs (AMD EPYC).", "pydefect, finite-size charge corrections, 6 runs: 2 s each on 4 vCPUs (AMD EPYC), summing to 12 s.", "Its runs, timed or not, include those on the perfect crystal, and the semilocal search for the defect's structures."]}}